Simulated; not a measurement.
{"formula": "YbAuGaAl2", "space_group": "I4mm", "property": "optical response and colour of a metal", "method": {"name": "r²SCAN", "program": "dft", "known_error": "In our tests on 21 metals, its reflectance near 633 nm missed the measured one by 4 percentage points in the median, but by 19 to 28 in copper, TiN and AuAl₂, and in an earlier test by 38 in VN."}, "notes": ["The spectrum is that of independent particles, without local fields or spin–orbit coupling. The free electrons' damping isn't calculated, but taken as 0.1 eV. The transitions between bands are smeared by 0.1 eV, and their lifetimes, which would smooth peaks and dips, are left out.", "A reflectance is a flat surface's at normal incidence, and the colour is that of its mirror reflection in daylight. They and ε are means over polarisations. The film is free-standing and has that mean ε, and the sunlight is AM1.5G. The sphere is far smaller than the wavelength, and a value for a range is a mean over photon energy. The dip is the lowest clear local minimum from 390 to 750 nm, and its place is only rough.", "r²SCAN puts the filled d bands of Au too high, so any transitions from them begin too low, in a true metal by some tenths of an eV. Correlation, which makes the electrons of a narrow f band heavier, is left out, so the real plasma energies are probably lower. r²SCAN misplaces the f levels of Yb, so the transitions from or to them are unreliable.", "The lowest plasmon is taken as the first energy at which ε₁ rises through zero with an ε₂ under 2, or under 5 if that zero is sharp. The strongest peak of energy loss can lie far higher. Over 8 eV ε₁ often grazes zero, so the plasmon can be many eV wide, and another zero could have counted. Its energy hasn't been tested against measurement.", "The remaining notes are on the crystal's structure and ground state.", "r²SCAN binds trivalent Yb too weakly, by about 0.6 eV for each Yb atom beyond its usual error, and divalent YbCl₂ by 0.4, in our tests against measurement. It also puts Yb's filled 4f levels too high, which narrows the gap of a compound of divalent Yb or closes it."], "caution": "The crystal's structure or ground state is in some doubt; see the notes after the results.", "structure": {"cell": {"a": 4.117, "c": 11.371}, "sites": [["Yb", "2a", 0, 0, 0], ["Au", "2a", 0, 0, 0.3802], ["Ga", "2a", 0, 0, 0.6029], ["Al", "4b", 0, 0.5, 0.2447]], "relaxed_in": "r²SCAN", "starting_structure": "a calculated one from the Open Quantum Materials Database"}, "values": {"unscreened_plasma_energy_of_free_electrons_eV": 4.47, "least_unscreened_plasma_energy_over_polarisations_eV": 4.4, "polarisation_of_plasmon_and_onset": "none, as they are those of the mean ε", "lowest_plasmon_eV": 13.79, "interband_onset_eV": null, "reflectance_percent": {"450 nm": 58, "550 nm": 54, "633 nm": 51, "650 nm": 53}, "permittivity_at_633_nm": {"ε1": 2.5, "ε2": 19}, "dip_in_reflectance": {"wavelength_nm": 610, "reflectance_percent": 49}, "interband_ε2": {"0.5 eV": 95, "0.75 eV": 44, "1 eV": 16, "1.25 eV": 14, "1.5 eV": 19, "2 eV": 18, "3 eV": 18, "5 eV": 6.1}, "colour_CIELAB": {"L*": 78, "a*": -2, "b*": -5, "C*": 5}, "sunlight_absorbed_by_an_opaque_piece_percent": 41, "daylight_through_a_10_nm_film_percent": 19, "width_of_hyperbolic_range_eV": 0.0, "absorption_of_a_small_sphere_in_water_um2_per_um3": {"400 to 700 nm": 12, "700 to 1350 nm": 6.4}, "mean_interband_ε2_from_800_to_2500_nm": 32}, "ground_state": {"method": "r²SCAN", "program": "dft", "energy_above_hull_meV_per_atom": 0, "magnetic_order": "none"}, "notes_on_the_results": {"notes": ["The free electrons' plasma energy is 4.47 eV (4.5 across c and 4.4 along c). The mean ε₁ first rises through zero at 1.26 eV, but with an ε₂ of 16 that is too damped to count as a plasmon. The lowest zero that is sharp, or has little loss, is the plasmon at 13.79 eV.", "Up to 8 eV, the mean ε₂ of the transitions between bands has local peaks of 95 at 0.5 eV and 24 at 2.4 eV. It is already over 1 at 0.3 eV, the lowest energy that is looked at, so no onset is given. A clear window, in which it stays under 1 just above the plasmon, is looked for only where the plasmon lies under 5 eV.", "At 633 nm, by axis, ε is 4.0 + 20i across c and −0.64 + 18i along c.", "Between 0.5 and 5 eV, a small sphere of it in water absorbs with its most prominent peak at 1.19 eV, where its cross-section for each volume is 8.6 μm² per μm³ and ε is −2.5 + 14i for the polarisation that absorbs most. By 5 eV that cross-section has risen further, to 83. The sphere's plasmon needs ε₁ near −3.5 and a small ε₂.", "From 2.70 eV to 3.00 eV, ε₁ is negative for one polarisation and positive for another, and that is the widest of several such stretches. But to count as hyperbolic it has to be larger in size than ε₂ in both, and no such range is 0.05 eV wide. Within that stretch it comes nearest at 2.88 eV, where ε is −6.4 + 18i across c and 1.2 + 20i along c.", "The remaining notes are on the crystal's structure and ground state.", "Spin–orbit coupling takes the ground state's density of states at the Fermi level from 0.50 to 1.21 per eV per atom. So large a change may come from a sharp peak, and is then unreliable."]}, "run_times": {"this_property": ["r²SCAN single point with independent-particle optics (5 atoms, 800 k-points, 400-point k-mesh for the optics, 66 bands, k·p interpolation between the k-points): 54 s on 4 vCPUs (AMD EPYC)."]}}